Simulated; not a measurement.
{"formula": "Rb2K2ZnSb2", "space_group": "R-3m", "property": "Bader charges", "method": {"name": "r²SCAN+rVV10, with Bader's analysis of the density", "program": "our DFT code", "known_error": "In our tests on over 100 crystals, our DFT code's and VASP's mean charges of an element differed by 0.01 e in the median, and by about 0.3 e at most, in perchlorates, where our DFT code's match a calculation with all the electrons."}, "notes": ["A Bader charge is not an oxidation state: in a salt it's usually smaller, and in an alloy it also counts how the atoms share the space.", "Our own script averages the atoms' charges, and gives any maximum of the density on a bond between two like atoms of a non-metal or metalloid to those atoms.", "The values leave out spin–orbit coupling.", "The remaining notes are on the crystal's structure and ground state.", "The gap in r²SCAN+rVV10 is typically 20 to 30% too narrow, by our tests."], "values": {"mean_charges_e": {"Rb": 0.73, "K": 0.76, "Zn": -0.13, "Sb": -1.42}, "mean_basin_volumes_Å3": {"Rb": 34.6, "K": 27.3, "Zn": 30.5, "Sb": 69.6}}, "structure": {"cell": {"a": 6.101, "c": 28.515}, "sites": [["Rb", "6c", 0, 0, 0.3769], ["K", "6c", 0, 0, 0.2087], ["Zn", "3a", 0, 0, 0], ["Sb", "6c", 0, 0, 0.0866]], "relaxed_in": "r²SCAN+rVV10", "starting_structure": "a calculated one from the Open Quantum Materials Database"}, "ground_state": {"method": "r²SCAN+rVV10", "program": "our DFT code", "energy_above_hull_meV_per_atom": 21, "magnetic_order": "none"}, "notes_on_the_results": {"notes": ["The basins leave out 4% of the cell, where the density is under 0.001 electrons per bohr³."]}, "run_times": {"this_property": ["Our DFT code, r²SCAN+rVV10 single point with Bader charges (7 atoms, 196 k-points): 21 s on 4 vCPUs (Intel Xeon)."]}}